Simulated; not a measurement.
{"formula": "HgO", "space_group": "Pnma", "property": "refractive index and optical absorption", "method": {"name": "r²SCAN+rVV10 by independent particles, moved to HSE06's gap, without excitons, local fields, phonons or spin–orbit coupling", "program": "dft", "known_error": "In our tests on 54 crystals with direct gaps over 1.2 eV, it missed the refractive index measured below the gap by 3% on average, while Abbe numbers were about a quarter too high, and absorption near the edge was often only half the measured."}, "notes": ["Local fields would lower the index and the absorption most for light polarised perpendicular to its chains. If p, d or f levels of Hg form a band edge, spin–orbit coupling mixes them, which can brighten a weak or forbidden transition, though not one that parity forbids, and can shrink the spread between polarisations.", "The onsets share the error of HSE06's gap. In our tests on 150 semiconductors to which it gave 1 to 4 eV, HSE06 missed the measured gap by 0.3 eV on average, and was up to about 1 eV too narrow in ionic ones.", "Coordinates of k are in the reciprocal axes of the conventional cell.", "The remaining notes are on the crystal's structure and ground state.", "The gap in r²SCAN+rVV10 is typically 20 to 30% too narrow, by our tests."], "caution": "Some of these results are doubtful; see the notes after them.", "structure": {"cell": {"a": 6.642, "b": 5.483, "c": 3.519}, "sites": [["Hg", "4c", 0.1143, 0.25, 0.2491], ["O", "4c", 0.3634, 0.25, 0.5858]], "relaxed_in": "r²SCAN+rVV10", "starting_structure": "a measured one from the Crystallography Open Database"}, "values": {"refractive_index_at_long_wavelengths": 2.33, "electronic_permittivity": 5.45, "refractive_index_at_589_nm": 2.45, "refractive_index_at_589_nm_by_polarisation": {"along a": 2.62, "along b": 2.26, "along c": 2.46}, "birefringence_at_long_wavelengths": 0.348, "birefringence_at_589_nm": 0.361, "abbe_number": null, "onset_of_direct_absorption_at_1_per_μm_eV": 2.93, "onset_above_band_gap_eV": 0.54, "onset_of_direct_absorption_at_10_per_μm_eV": 3.72, "direct_absorption_at_589_nm_per_μm": 0, "efficiency_of_an_ideal_solar_cell_0.5_μm_thick_by_direct_absorption_percent": 4.3}, "measured": ["Measured: refractive index 2.5 (293 K).", "Measured: refractive index 2.37 (yellow).", "Measured: refractive index 2.5 (montroydite, orthorhombic, at 589 nm, single value).", "Measured: refractive index 2.5 (montroydite, at 589 nm).", "Measured: size of the birefringence 0.28 (montroydite, at 671 nm, greatest minus least index, Li light)."], "ground_state": {"method": "r²SCAN+rVV10", "program": "dft", "energy_above_hull_meV_per_atom": 0, "magnetic_order": "none"}, "notes_on_the_results": {"notes": ["Every transition is moved up by 0.98 eV, which makes the least direct gap 2.86 eV, as in HSE06. The band gap in HSE06 is 2.39 eV, and without phonons nothing is absorbed between the two.", "The transition across r²SCAN+rVV10's least direct gap, at a point near k = (0, 0.34, 0.09), is weak: its Kane energy 2|p|²/m is 0.14 eV, as a mean over polarisations (0.00 along a, 0.17 along b and 0.25 along c). The first transition at that point whose mean Kane energy is 1 eV or more lies 1.69 eV higher.", "Some polarisation reaches 1 per μm at 2.88 eV, and at 3.10 eV all of them do, a spread of 0.22 eV. By axis, it is first reached at 3.10 eV along a, 2.89 eV along b and 2.88 eV along c.", "Up to 10 eV, the mean ε₂, smoothed, has peaks of 6.4 at 5.5 eV, 5.9 at 6.4 eV and 5.9 at 8.3 eV.", "The mean index rises by 0.1087 from 656 to 486 nm, for an Abbe number of 13.4, which doesn't count, since the crystal absorbs at or near those wavelengths.", "Sunlight (AM1.5G) offers 7.7 mA/cm² above the band gap of 2.39 eV, of which a film 500 nm thick on a mirror, with no reflection at its front, absorbs 2.3. With only the radiative loss of a perfect absorber with that gap, a film's efficiency would be 4.3%. That counts only direct absorption. With so indirect a gap a real film also absorbs with a phonon's help, as silicon does, and could be far more efficient."]}, "run_times": {"this_property": ["HSE06 single point with band energies (8 atoms, 128 k-points, bands at 3 k-points): 36 s on 16 vCPUs (AMD EPYC).", "r²SCAN+rVV10 single point with independent-particle optics, 2 runs (8 atoms, 144 k-points): 9 s (1 k-point for the optics, 13 empty bands) and 1.8 min (27 empty bands) on 4 vCPUs (AMD EPYC).", "Together these used 17 vCPU-minutes."]}}